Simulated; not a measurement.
{"formula": "ScRh2Bi", "space_group": "Fm-3m", "property": "Bader charges", "method": {"name": "r²SCAN, with Bader's analysis of the density", "program": "our DFT code", "known_error": "In our tests on over 100 crystals, our DFT code's and VASP's mean charges of an element differed by 0.01 e in the median, and by about 0.3 e at most, in perchlorates, where our DFT code's match a calculation with all the electrons."}, "notes": ["A Bader charge is not an oxidation state: in a salt it's usually smaller, and in an alloy it also counts how the atoms share the space.", "Our own script averages the atoms' charges, and gives any maximum of the density on a bond between two like atoms of a non-metal or metalloid to those atoms.", "Electrons between the atoms, as in an electride, count as an atom's unless the density has a maximum there.", "The values leave out spin–orbit coupling."], "caution": "The crystal's structure or ground state is in some doubt; see the notes after the results.", "values": {"mean_charges_e": {"Sc": 1.58, "Rh": -0.86, "Bi": 0.15}, "mean_basin_volumes_Å3": {"Sc": 10.4, "Rh": 19.6, "Bi": 20.6}}, "structure": {"cell": {"a": 6.546}, "sites": [["Sc", "4a", 0, 0, 0], ["Rh", "8c", 0.25, 0.25, 0.25], ["Bi", "4b", 0.5, 0.5, 0.5]], "relaxed_in": "r²SCAN", "starting_structure": "a calculated one from the Alexandria database"}, "ground_state": {"method": "r²SCAN", "program": "our DFT code", "energy_above_hull_meV_per_atom": 115, "magnetic_order": "ferromagnetic", "kind_of_order_is_decided_in_this_method": false}, "notes_on_the_results": {"notes": ["The remaining notes are on the crystal's structure and ground state.", "The magnetic order is undecided, since the lowest states are too close to rank with confidence. DFT often gives a metal weak moments that the real one lacks, so this one's may not be real."]}, "run_times": {"this_property": ["Our DFT code, r²SCAN single point with Bader charges (4 atoms, 14×14×14 k-mesh, spin-polarised): 48 s on 4 vCPUs (Intel Xeon)."]}}